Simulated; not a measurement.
{"step": "OH* → H* + O*", "face": "TiN(100)", "about": "Part of a network of reactions for the thermal atomic layer deposition of TiN on itself. The slab was cut from the crystal at rev-vdW-DF2's lattice (a = 4.230 Å), and is 6.4 Å thick, with its lowest 50% of atoms held and N and Ti outermost. In rev-vdW-DF2 it had the lowest surface energy of 6 endings with the film's own formula, of 6 low-index faces that aren't polar, each in its smallest cell. In rev-vdW-DF2's tests of this slab with Cl, CO and an adatom, a finer k-mesh than the energies' moved an energy of adsorption by up to 0.03 eV (1.4%), a wider cell (where the site was the same) by 0.010 eV (0.5%), and more held layers by 0.12 eV (6.2%), where the percentages are of those energies' mean size. Its low work function can bring the program's warning of density in the vacuum, but 7.5 Å more vacuum moved the energies of NH₃, NH₂ and Br by under 0.001 eV (0.1% of their binding). Vibrations are taken on a rigid slab, so by the reduced mass the stretch of a bond to one of its N, other than H's, can be a quarter or more too low.", "method": "Plane-wave PAW DFT in our DFT code. rev-vdW-DF2 made the structures and vibrations, from starts that learned potentials proposed, and r²SCAN+rVV10, optB88-vdW and RPBE are single points on those structures. optB88-vdW is close kin to rev-vdW-DF2, so their agreement shows little, and RPBE has no dispersion, so it binds large fragments too weakly. A star marks what is adsorbed. Each fragment is alone in its cell on a clean face, where a film that grows is crowded and rough. Energies are electronic, with no zero-point energy unless they say so. The slab is Ti48N48, with its lowest 48 atoms held, in a cell of 1.07 nm² by 22.5 Å, with a dipole correction. Its k-mesh is 2×2 shifted for structures and 3×3 for energies, which are extrapolated from a Gaussian smearing of 0.2 eV. Each energy had a search for lower electronic states. rev-vdW-DF2's also tested for a magnet, and the other methods have spin only where it found one. Wavenumbers are with the slab held still, so by the reduced mass the stretch of a bond to one of its atoms is too low, by up to about half where that atom is much the lighter. Reactants and products are each at their lowest found, and apart, from runs that aren't among those timed here. Atoms count as bonded within 1.22 times the sum of their covalent radii plus 0.1 Å, and hollows of different stacking aren't told apart.", "search": "The learned potential PET-MAD began 18 scans and 40 guesses with the bonds half made, and refined the lowest, which it also tried at 24 other places. Another learned potential climbed from 32 copies of the lowest tops. DFT tried 1 of the lowest paths, and a lower one may exist. Moves between sites and conformers are taken to be faster than the step. One calculator jumped between all these structures, which is the likely cause of any warning on its trajectory's energy.", "known_errors": ["Against 15 barriers of small molecules on Ru, Rh, Ir and NiAl, derived from measurements (three are those of functionals that match molecular beams, one of them RPBE), the mean absolute error was 0.41 eV (46% of the mean size) in rev-vdW-DF2, 0.50 (55%) in r²SCAN+rVV10, 0.35 (39%) in optB88-vdW and 0.16 (18%) in RPBE. On average rev-vdW-DF2 put the 7 from the gas 0.56 eV (77%) too low, the 5 splittings on the surface 0.29 eV (31%) too low and the 3 recombinations 0.28 eV (22%) too high. In rev-vdW-DF2, 29 differences between them of over 0.2 eV (0.87 on average) were 58% off, and 86% had the right sign. So rev-vdW-DF2 missed our pass mark (0.2 eV and 25%, with differences under 50% off and 85% right in sign). RPBE met it. Trends between faces are barely tested. No measured case had a halogen, a precursor or a large ligand, or was on Mo or a silicide.", "A random 162 steps were searched again on PET-MAD alone, about three times as hard and from another seed. In rev-vdW-DF2 its top was over 0.1 eV lower (about 14% of a typical barrier) in 24, and that much higher in 11. Only 10 of the lower ones were converged saddles that lead to the products, and those were at most 0.5 eV lower.", "As a test of the program alone, VASP made r²SCAN+rVV10 single points on the same structures for 1099 steps of smaller fragments without spin. Its barriers differed from our DFT code's by a mean 0.004 eV (0.6% of their mean size), and by at most 0.03."], "outcome": "The top is a saddle that was converged on DFT's forces, with a negative curvature along its mode. DFT relaxations from its two sides gave the structures before and after it. Those could stop at 0.05 eV/Å, so either may be a shelf and no true minimum.", "top_above_the_reactants_eV": {"rev-vdW-DF2": 1.09, "r²SCAN+rVV10": 1.13, "optB88-vdW": 1.13, "RPBE": 1.15, "range": "0.06 eV, 5% of their mean size (0.04 eV without RPBE)"}, "reaction_energy_eV": {"rev-vdW-DF2": 0.56, "r²SCAN+rVV10": 0.41, "optB88-vdW": 0.42, "RPBE": 0.41, "range": "0.15 eV, 33% of their mean size (0.15 eV without RPBE)", "signs": "agree"}, "rates": {"about": "By transition-state theory, at kT/h over the highest in free energy of the top and the two sides, with no tunnelling, diffusion or count of equivalent paths. Where two fragments meet, a constant is per site, and is to be multiplied by both coverages. The adsorbate's atoms vibrate harmonically on a rigid slab, with imaginary modes and those under 50 cm⁻¹ raised to that, which understates the entropy of what is loosely bound.", "°C": [200, 300, 400], "forward": {"rev-vdW-DF2_zero_point_change_to_the_top_eV": -0.09, "rev-vdW-DF2_prefactor_over_the_top_at_300_°C_per_s": "1.2e+12", "log10_rate_constant_per_s": {"rev-vdW-DF2": [1.4, 3.3, 4.5], "r²SCAN+rVV10": [1.0, 2.9, 4.2], "optB88-vdW": [1.0, 2.9, 4.2], "RPBE": [0.8, 2.7, 4.1], "range": [0.6, 0.6, 0.4], "range_without_RPBE": [0.4, 0.4, 0.3]}}, "backward": {"rev-vdW-DF2_zero_point_change_to_the_top_eV": 0.01, "rev-vdW-DF2_prefactor_over_the_top_at_300_°C_per_s": "3.5e+12", "log10_rate_constant_per_s": {"rev-vdW-DF2": [6.8, 7.8, 8.5], "r²SCAN+rVV10": [4.7, 6.1, 7.0], "optB88-vdW": [4.9, 6.2, 7.2], "RPBE": [4.6, 5.9, 6.9], "range": [2.2, 1.9, 1.6], "range_without_RPBE": [2.1, 1.7, 1.5]}}}, "in_rev-vdW-DF2": {"apart": {"OH*": "O to 1 Ti", "H*": "H to 1 Ti", "O*": "O to 1 Ti"}, "along_the_path": {"before": {"eV_against_the_top_on_the_structures_mesh": -1.11, "parting_O1–H2_Å": 0.97, "bonded": "O to 1 Ti"}, "top": {"eV_against_the_top_on_the_structures_mesh": 0.0, "parting_O1–H2_Å": 1.34, "bonded": "O to 1 Ti; H to 1 N and 1 Ti"}, "after": {"eV_against_the_top_on_the_structures_mesh": -0.27, "parting_O1–H2_Å": 2.16, "bonded": "O to 1 Ti; H to 1 N"}}, "at_the_top": {"bonds_to_the_slab_Å": {"O1–Ti(s)": [1.74], "H2–N(s)": [1.25], "H2–Ti(s)": [1.95]}, "bader_charge_e": -0.55, "bader_charges_e": {"O1": -1.01, "H2": 0.47}, "work_function_eV": {"clean": 3.17, "with_it": 3.82}, "d_band_centre_of_the_bonded_atoms_when_clean_eV": 0.79, "largest_move_of_a_slab_atom_Å": 0.43, "wavenumbers_cm-1": "1243i 183 365 731 988 1513", "structure_Å": "O1 0.00 0.00 1.90; H2 1.10 0.22 1.16; Ti(s) -0.60 -0.12 0.26; N(s) 1.64 0.33 0.04"}}, "run_times": ["a search for a fragment's poses with the learned potential PET-MAD (98 atoms): 93 s on 16 vCPUs (AMD EPYC).", "a search for a step's saddles with the learned potential PET-MAD (98 atoms): 522 s on 16 vCPUs (AMD EPYC).", "rev-vdW-DF2 search for a saddle and its ends in our DFT code, with the learned potential PET-MAD choosing the steps (98 atoms): 387 s on 16 vCPUs (AMD EPYC).", "rev-vdW-DF2 relaxation of a slab in our DFT code (96 atoms): 72 s on 16 vCPUs (Intel Xeon).", "rev-vdW-DF2 single point on a slab in our DFT code, with a search for lower electronic states, 3 runs (96 to 98 atoms): 50 to 317 s each on 16 vCPUs (AMD EPYC, Intel Xeon).", "r²SCAN+rVV10 single point on a slab in our DFT code, with a search for lower electronic states, 2 runs (96 to 98 atoms): 131 to 192 s each on 16 vCPUs (AMD EPYC).", "optB88-vdW single point on a slab in our DFT code, with a search for lower electronic states, 2 runs (96 to 98 atoms): 80 to 105 s each on 16 vCPUs (Intel Xeon).", "RPBE single point on a slab in our DFT code, with a search for lower electronic states, 2 runs (96 to 98 atoms): 35 to 47 s each on 16 vCPUs (AMD EPYC, Intel Xeon).", "searches for saddles and their ends with a learned potential, and not DFT (98 atoms): 15 s on one shared H100.", "rev-vdW-DF2 force constants of an adsorbate by finite differences in our DFT code (98 atoms): 291 s on 16 vCPUs (AMD EPYC)."]}